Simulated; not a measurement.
{"formula": "Na2CrHf2Te6", "space_group": "C2/m", "property": "orbital make-up of the electronic states", "method": {"name": "r²SCAN+rVV10, with Löwdin's projections of the states", "program": "our DFT code", "known_error": "In our tests on 61 crystals, our DFT code and VASP agreed within 0.05 eV on a centre and 1 point on a share nine times in ten, but another choice of orbitals often changes a share by 10 to 60% of itself, and typically moves a centre by 0.1 eV, or by 0.3 for an early metal's d and 0.7 for a metal's p."}, "notes": ["Our DFT code projects the states on free atoms' orbitals, made orthogonal by Löwdin's method, and our own script averages over energy, so counts and shares are approximate.", "A shell's centre is the mean energy of the middle 80% of its filled states, over all its element's atoms, and its marks are the means around their 10% and 90% points. Its count includes its share of the bonds, so a formally empty shell has one too.", "Energies are from the Fermi level, and states are counted down to −17 eV. A shell may have gaps between its marks, so its centre is a mean and needn't be a level. Weight in a distant band can pull a mark far out, and the centre too.", "Densities of states are of both spins, and are converged to about 5%, except beside narrow peaks and in dips. Those at the Fermi level are averaged over about 0.1 eV, so beside a steep edge they take in its tail.", "The rest of the states lies in shells that aren't named, such as most elements' outer s, or in no orbital, as between the atoms. Most metals' empty p shells aren't projected on, so their neighbours' counts and shares take in part of that weight.", "These states are calculated without spin–orbit coupling, which would split Hf 5d and Te 5p.", "The remaining notes are on the crystal's structure and ground state.", "r²SCAN+rVV10 can give a metal moments that are too large, or that the real one lacks, and can choose the wrong order.", "r²SCAN puts the magnetic metals Cr, Fe and Co too low in energy beside many of their compounds, so this crystal's energy above the hull may be too high."], "caution": "The crystal's structure or ground state is in some doubt; see the notes after the results.", "structure": {"cell": {"a": 7.055, "b": 12.297, "c": 7.84, "beta": 107.57}, "sites": [["Na", "4g", 0, 0.164, 0], ["Cr", "2c", 0, 0, 0.5], ["Hf", "4h", 0, 0.327, 0.5], ["Te", "4i", 0.2559, 0, 0.2884], ["Te", "8j", 0.2485, 0.1635, 0.7257]], "relaxed_in": "r²SCAN+rVV10", "starting_structure": "a calculated one from the Alexandria database"}, "values": {"filled_shells": {"Cr 3d": {"electrons_per_atom": 4.8, "centre_eV": -2.37, "lower_mark_eV": -4.0, "upper_mark_eV": -1.0}, "Hf 5d": {"electrons_per_atom": 2.7, "centre_eV": null, "lower_mark_eV": null, "upper_mark_eV": -1.9}, "Te 5s": {"electrons_per_atom": 1.8, "centre_eV": -11.76, "lower_mark_eV": -12.4, "upper_mark_eV": -9.8}, "Te 5p": {"electrons_per_atom": 4.6, "centre_eV": -3.34, "lower_mark_eV": -5.0, "upper_mark_eV": -1.8}}, "states_at_the_fermi_level_per_eV_per_atom": 0.13, "mean_states_per_eV_per_atom_in_ranges_from_the_fermi_level": {"−1.5 to 0 eV": 0.16, "−0.3 to 0 eV": 0.2, "0 to 0.3 eV": 0.48, "0 to 1.5 eV": 0.59}, "shares_at_the_fermi_level_percent": {"Hf 5d": 53, "Cr 3d": 19, "Te 5p": 19, "Te 5s": 2, "the rest": 7}, "states_at_the_fermi_level_per_eV_per_atom_of_its_element": {"Cr 3d": 0.27, "Hf 5d": 0.37, "Te 5s": 0.004, "Te 5p": 0.044}}, "ground_state": {"method": "r²SCAN+rVV10", "program": "our DFT code", "energy_above_hull_meV_per_atom": 38, "magnetic_order": "ferromagnetic", "kind_of_order_is_decided_in_this_method": false}, "notes_on_the_results": {"notes": ["Part of Hf 5d lies far down, among the s bands, which pull its lower mark down to −9.4 eV, and can pull its centre too, which comes out at −3.86 eV, so neither is given as a value.", "Within 1.5 eV of the Fermi level the density of states, per eV and atom and averaged over about 0.1 eV, is highest (1.01) at the upper end of that range. Unaveraged, it is under 0.002, as in a gap or a very light band, from about −0.69 to −0.44 eV.", "The remaining notes are on the crystal's structure and ground state.", "The magnetic order is undecided, since the lowest states are too close to rank with confidence.", "The ground state's bands, in r²SCAN+rVV10, touch or overlap only slightly, and that functional can close a real gap."]}, "run_times": {"this_property": ["Our DFT code, r²SCAN+rVV10 single point with density of states (11 atoms, 180 k-points, 1,089-point k-mesh for the density of states, spin-polarised): 5.0 min on 16 vCPUs (Intel Xeon)."]}}